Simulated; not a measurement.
{"formula": "Ba2MgBiSb", "space_group": "Cmc2_1", "property": "self-trapping of a carrier as a small polaron", "of": {"carrier": "hole"}, "method": {"name": "r²SCAN+rVV10 supercell at one k-point, searched from several distortions in PBEsol, with the carrier's self-interaction avoided by taking its energy from an orbital of the distorted, neutral cell and its forces from a run with a twentieth of it", "program": "VASP 6.6.1, with our DFT code for the permittivities", "known_error": "In 34 cases in oxides and halides, of which only three were free holes, it agreed with measurement on whether a carrier traps itself."}, "notes": ["A starting distortion around a single atom was calculated for Bi and Sb, and for no other element.", "Only a few of the crystal's bonds and sites were distorted, so a trap elsewhere isn't ruled out.", "The values leave out spin–orbit coupling.", "The remaining notes are on the crystal's structure and ground state.", "The ground state's two gaps alone don't show whether spin–orbit coupling has inverted the bands.", "Without spin–orbit coupling, the gap in r²SCAN+rVV10 of a compound of Pb, Bi or Po can be far wider than the real one, as it is in PbTe and Bi₂Te₃.", "With spin–orbit coupling a gap in r²SCAN+rVV10 is usually too narrow, unless the bands are inverted, so it needn't be nearer the real one than the gap without."], "caution": "Some of these results are doubtful; see the notes after them.", "values": {"trapping_energy_eV": 0.0}, "structure": {"cell": {"a": 4.957, "b": 18.597, "c": 8.423}, "sites": [["Ba", "4a", 0, 0.033, 0], ["Ba", "4a", 0, 0.2022, 0.3171], ["Mg", "4a", 0, 0.4085, 0.145], ["Bi", "4a", 0, 0.1693, 0.7258], ["Sb", "4a", 0, 0.44, 0.7946]], "relaxed_in": "r²SCAN+rVV10", "starting_structure": "a calculated one from the Open Quantum Materials Database"}, "ground_state": {"method": "r²SCAN+rVV10", "program": "our DFT code", "energy_above_hull_meV_per_atom": 5, "magnetic_order": "none"}, "notes_on_the_results": {"notes": ["The supercell has 50 atoms, and its images lie 12.8 Å apart. In that cell, at one mean-value k-point, away from Γ, VASP relaxed two starting distortions with PBEsol, in which none bound the hole, and then the likeliest of them with r²SCAN+rVV10. In r²SCAN+rVV10, at that k-point, the undistorted cell's highest filled orbital is 45% on Sb, 39% on Bi and 14% on Ba, counting only what lies within spheres about the atoms.", "No self-trapped hole was found. From the likeliest starting structure it spread too far to count as localised in both functionals, even when the forces that it exerts on the atoms were artificially increased. So the trapping energy is given as 0. A large polaron, wider than the cell, isn't ruled out.", "Another form of this crystal is 1 meV per atom lower, so this one may be unstable to a distortion that this supercell can't hold."]}, "run_times": {"this_property": ["Our DFT code, r²SCAN single point, 2 runs (10 atoms): 15 s (24 k-points) and 37 s (144 k-points) on 4 vCPUs (AMD EPYC).", "Our DFT code, r²SCAN single point with band energies, 2 runs (10 atoms, 24 k-points): 18 s (bands at 9 k-points) and 37 s (bands at 47 k-points) on 4 vCPUs (AMD EPYC).", "Our DFT code, r²SCAN DFPT Γ-point phonons, permittivity and Born charges with their ground state (10 atoms, 60 k-points, 225-point k-mesh for the density and further k-points of its own for the field's response): 2.5 min on 16 vCPUs (AMD EPYC).", "pydefect, finite-size charge corrections: 3 s on 4 vCPUs (AMD EPYC)."]}}